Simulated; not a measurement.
{"formula": "CaRhPtAl5", "space_group": "Imm2", "property": "orbital make-up of the electronic states", "method": {"name": "r²SCAN, with Löwdin's projections of the states", "program": "our DFT code", "known_error": "In our tests on 61 crystals, our DFT code and VASP agreed within 0.05 eV on a centre and 1 point on a share nine times in ten, but another choice of orbitals often changes a share by 10 to 60% of itself, and typically moves a centre by 0.1 eV, or by 0.3 for an early metal's d and 0.7 for a metal's p."}, "notes": ["Our DFT code projects the states on free atoms' orbitals, made orthogonal by Löwdin's method, and our own script averages over energy, so counts and shares are approximate.", "A shell's centre is the mean energy of the middle 80% of its filled states, over all its element's atoms, and its marks are the means around their 10% and 90% points. Its count includes its share of the bonds, so a formally empty shell has one too.", "Energies are from the Fermi level, and states are counted down to −12 eV, or −17 for Al 3p. A shell may have gaps between its marks, so its centre is a mean and needn't be a level. Weight in a distant band can pull a mark far out, and the centre too.", "Densities of states are of both spins, and are converged to about 5%, except beside narrow peaks and in dips. Those at the Fermi level are averaged over about 0.1 eV, so beside a steep edge they take in its tail.", "The rest of the states lies in shells that aren't named, such as most elements' outer s, or in no orbital, as between the atoms. Most metals' empty p shells aren't projected on, so their neighbours' counts and shares take in part of that weight.", "The empty d shell of Ca is projected on for the shares, and not for the counts.", "The d shell of Ca is wide enough to take in part of the neighbours' states, so its weight at the Fermi level can be too high.", "These states are calculated without spin–orbit coupling, which would split Pt 5d."], "structure": {"cell": {"a": 3.937, "b": 7.387, "c": 9.918}, "sites": [["Ca", "2a", 0, 0, 0], ["Rh", "2b", 0, 0.5, 0.2379], ["Pt", "2b", 0, 0.5, 0.7542], ["Al", "2b", 0, 0.5, 0.9989], ["Al", "4d", 0, 0.188, 0.6517], ["Al", "4d", 0, 0.194, 0.3438]], "relaxed_in": "r²SCAN", "starting_structure": "a calculated one from the Open Quantum Materials Database"}, "values": {"filled_shells": {"Rh 4d": {"electrons_per_atom": 8.6, "centre_eV": -3.03, "lower_mark_eV": -4.6, "upper_mark_eV": -1.3}, "Pt 5d": {"electrons_per_atom": 9.1, "centre_eV": -4.38, "lower_mark_eV": -5.8, "upper_mark_eV": -2.4}, "Al 3p": {"electrons_per_atom": 2.2, "centre_eV": -3.52, "lower_mark_eV": -7.6, "upper_mark_eV": -0.6}}, "states_at_the_fermi_level_per_eV_per_atom": 0.41, "mean_states_per_eV_per_atom_in_ranges_from_the_fermi_level": {"−1.5 to 0 eV": 0.47, "−0.3 to 0 eV": 0.44, "0 to 0.3 eV": 0.34, "0 to 1.5 eV": 0.29}, "shares_at_the_fermi_level_percent": {"Al 3p": 56, "Rh 4d": 13, "Ca 3d": 9, "Pt 5d": 6, "the rest": 15}, "states_at_the_fermi_level_per_eV_per_atom_of_its_element": {"Ca 3d": 0.3, "Rh 4d": 0.43, "Pt 5d": 0.21, "Al 3p": 0.37}}, "ground_state": {"method": "r²SCAN", "program": "our DFT code", "energy_above_hull_meV_per_atom": 89, "magnetic_order": "none"}, "notes_on_the_results": {"notes": ["Within 1.5 eV of the Fermi level the density of states, per eV and atom and averaged over about 0.1 eV, is highest (0.56) at −1.25 eV. Within 1.5 eV of the Fermi level it is lowest (0.24) at +0.65 eV."]}, "run_times": {"this_property": ["Our DFT code, r²SCAN single point with density of states, 2 runs (8 atoms, 10×10×10 k-mesh, 19×19×19 k-mesh for the density of states): 35 to 45 s each on 16 vCPUs (AMD EPYC).", "Of these, the runs added for the analysis of the shells (methods run: r²SCAN) used 12 vCPU-minutes.", "Of these, the runs added for the analysis of the Fermi level (methods run: r²SCAN) used 9.3 vCPU-minutes.", "A calculation may also rest on runs that weren't added for it."]}}